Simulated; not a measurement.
{"formula": "Rh5Ir", "space_group": "Amm2", "property": "electric field gradients and quadrupole couplings", "method": {"name": "r²SCAN", "program": "dft", "known_error": "These runs use's own PAW data, which differ from the ground state's."}, "notes": ["The gradients are for atoms at rest. Vzz is the tensor's principal value of largest size. A coupling is the size of eQVzz/h, for the isotope's tabulated quadrupole moment Q (Stone, IAEA, INDC(NDS)-0833, 2021). A site's number counts its element's sites in the structure's order.", "Spin–orbit coupling is left out, which can move the gradients at and beside Ir. In our tests it moved some heavy elements' by next to nothing, and Bi's in Bi₂Se₃ by over half."], "caution": "The crystal's structure or ground state is in some doubt; see the notes after the results.", "values": {"sites": {"Rh1": {"Vzz_1e21_V_per_m2": 1.02, "asymmetry": 0.26}, "Rh2": {"Vzz_1e21_V_per_m2": -0.41, "asymmetry": 0.65}, "Rh3": {"Vzz_1e21_V_per_m2": -0.28, "asymmetry": 0.29}, "Rh4": {"Vzz_1e21_V_per_m2": 1.13, "asymmetry": 0.64}, "Rh5": {"Vzz_1e21_V_per_m2": 1.16, "asymmetry": 0.14}, "Ir": {"Vzz_1e21_V_per_m2": -3.39, "asymmetry": 0.68, "Vzz_axis": "along b (towards a neighbouring Ir)", "isotope": "191Ir", "quadrupole_coupling_size_MHz": 66.8, "highest_NQR_line_MHz": 35.9}}}, "structure": {"cell": {"a": 4.362, "b": 2.707, "c": 14.065}, "sites": [["Rh", "2a", 0, 0, 0], ["Rh", "2a", 0, 0, 0.3326], ["Rh", "2a", 0, 0, 0.6651], ["Rh", "2b", 0.5, 0, 0.111], ["Rh", "2b", 0.5, 0, 0.4428], ["Ir", "2b", 0.5, 0, 0.777]], "relaxed_in": "r²SCAN", "starting_structure": "a calculated one from the Alexandria database"}, "ground_state": {"method": "r²SCAN", "program": "dft", "energy_above_hull_meV_per_atom": 54, "magnetic_order": "none"}, "notes_on_the_results": {"notes": ["By Löwdin's projections in the DFT code, Ir's d orbitals hold 7.82 electrons, and dxy + dx²−y² − (dxz + dyz)/2 − dz² is 0.00, with z along the axis of Vzz. These counts move charge from anions to cations, so they compare only between sites with like neighbours, and to about 0.03 electron. A positive imbalance makes Vzz more positive, but uneven p orbitals, which aren't counted, often outweigh it.", "The gradient at Ir is less sure than the known error says.", "At Rh1, Rh2, Rh3, Rh4 and Rh5, a coarser mesh of k-points may change the gradient by up to a quarter, or by 0.04 × 10²¹ V/m² where it is small.", "The remaining notes are on the crystal's structure and ground state.", "Another structure of this formula, one from Alexandria in space group Cmmm, lies 50 meV per atom below the crystal."]}, "run_times": {"this_property": ["r²SCAN single point with electric field gradients (6 atoms, 4,800 k-points): 3.7 min on 4 vCPUs (Intel Xeon).", "r²SCAN single point with electric field gradients on a coarser k-mesh as a check (6 atoms, 2,250 k-points): 41 s on 4 vCPUs (Intel Xeon).", "r²SCAN single point (6 atoms, 1,080 k-points): 61 s on 4 vCPUs (Intel Xeon).", "Together these used 22 vCPU-minutes."]}}